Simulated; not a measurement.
{"formula": "La4AuGeO", "space_group": "Cmcm", "property": "plasma frequency and Fermi velocity", "method": {"name": "r²SCAN", "program": "The DFT code and BoltzTraP2 26.3.1", "known_error": "In our tests on 28 metals, its plasma frequencies missed the measured ones by 13% in the median and were mostly too high, most of all in the magnets Fe and FeSn, at 1.7 and 2.6 times the measured."}, "notes": ["BoltzTraP2 interpolated the bands from 688 irreducible k-points. The sums over the Fermi surface are at 300 K, without spin–orbit coupling. The plasma frequency is Drude's, unscreened. All electrons are taken to have one mean free path λ, which isn't calculated. Correlations that make electrons heavier are left out."], "structure": {"cell": {"a": 6.902, "b": 15.969, "c": 6.895}, "sites": [["La", "4c", 0, 0.0652, 0.25], ["La", "4c", 0, 0.4294, 0.25], ["La", "8d", 0.25, 0.25, 0], ["Au", "4c", 0, 0.8821, 0.25], ["Ge", "4c", 0, 0.6171, 0.25], ["O", "4c", 0, 0.2488, 0.25]], "relaxed_in": "r²SCAN", "starting_structure": "a calculated one from the Alexandria database"}, "values": {"plasma_frequency_eV": 1.84, "rms_fermi_velocity_1e5_m_per_s": 2.6, "resistivity_times_mean_free_path_1e-16_ohm_m2": 39.3, "lowest_plasma_frequency_eV": 1.77, "highest_plasma_frequency_eV": 1.9, "resistivity_times_mean_free_path_along_best_axis_1e-16_ohm_m2": 36.3, "resistivity_times_mean_free_path_along_worst_axis_1e-16_ohm_m2": 44.4}, "ground_state": {"method": "r²SCAN", "program": "dft", "energy_above_hull_meV_per_atom": 68, "magnetic_order": "none"}, "notes_on_the_results": {"notes": ["The plasma frequency is 1.90 eV along c, 1.84 along b and 1.77 along a, with a root mean square of 1.84. On their own k-mesh, these sums have 0.52 states per eV and atom at the Fermi level.", "The resistivity times λ is 36.3 × 10⁻¹⁶ Ω m² along c, 38.1 along b and 44.4 along a, with a harmonic mean of 39.3."]}, "run_times": {"this_property": ["r²SCAN single point with band energies, 7 runs (14 atoms, 120 k-points): from 10 s (bands at 42 k-points) to 81 s (bands at 320 k-points) on 16 vCPUs, summing to 5.2 min.", "BoltzTraP2, band interpolation and Boltzmann transport, 4 runs (14 atoms, 8 bands): from 3 s (42 irreducible k-points) to 4 s (688 irreducible k-points) on 4 vCPUs (Intel Xeon), summing to 13 s.", "Together these used 84 vCPU-minutes."]}}